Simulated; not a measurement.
{"formula": "BP", "space_group": "F-43m", "property": "the electronic and static permittivities, Born charges and optical vibrations at Γ", "method": {"name": "the dielectric response, starting from the crystal as relaxed in LDA", "program": "our DFT code", "run_in": "LDA", "as_run": ["Our DFT code calculated the response to a field and the vibrations at Γ by perturbation theory in LDA, for the relaxed crystal. The k-mesh may be coarse for the vibrations. It wasn't refined further, since a small error in their forces would change the static permittivity by under 4%."], "by_quantity": ["birefringence: LDA, of the electrons alone, at long wavelengths; in size", "refractive index: LDA, of the electrons alone, at long wavelengths"], "in_general": "Perturbation theory gives the electronic permittivity and, except in most magnets, the Born charges. Where it can't take the ground state's functional, another stands in. Harmonic vibrations give the ions' part. Against measurements, r²SCAN's electronic permittivity was typically 5% off (HSE06's 2%), at worst 31% high or 66% low, and the top frequency 3%. Across 120 crystals, r²SCAN's static permittivity was typically 4% off below 20, and 21% above. Our DFT code gives the electrons' response and force constants. A repeat uses VASP. Our own scripts take slopes where runs give only forces or Berry phases, impose symmetry and sum rules, find the modes, and apply Gonze and Lee's formulas."}, "notes": ["Our DFT code calculated the response to a field and the vibrations at Γ by perturbation theory in LDA, for the relaxed crystal. The k-mesh may be coarse for the vibrations. It wasn't refined further, since a small error in their forces would change the static permittivity by under 4%."], "structure": {"cell": {"a": 4.491}, "sites": [["B", "4a", 0, 0, 0], ["P", "4c", 0.25, 0.25, 0.25]], "relaxed_in": "LDA", "starting_structure": "a measured one from the Crystallography Open Database"}, "values": {"electronic_permittivity": 9.18, "static_permittivity": 9.3, "refractive_index": 3.03, "birefringence": 0, "lowest_optical_vibration_at_Γ_in_cm⁻¹": 822, "highest_vibration_at_Γ_without_the_longitudinal_shift_in_cm⁻¹": 822, "highest_vibration_at_Γ_with_the_longitudinal_shift_in_cm⁻¹": 829}, "notes_on_the_results": {"notes": ["Electronic permittivity ε∞, with the ions held: 9.18. Well below the gap and above the vibrations, the mean gives a refractive index of 3.030.", "Born charges in e, as means over directions: B −0.64, P +0.64.", "Static permittivity, with the ions free and the cell held: 9.34. The ions' part comes from the vibration at 822 cm⁻¹, whose kinetic energy is 74% B and 26% P.", "Optical vibrations at Γ, without the longitudinal shift, in cm⁻¹: 822* (×3). Those marked * are infrared-active. With the field that a long polar wave brings, the highest frequency in any direction is 829 cm⁻¹."]}, "run_times": {"this_calculation": ["Our DFT code, LDA DFPT Γ-point phonons, permittivity and Born charges with their ground state (2 atoms, 7×7×7 k-mesh, 8×8×8 k-mesh for the field's response in a reduced basis): 4 s on 4 vCPUs (Intel Xeon)."]}}